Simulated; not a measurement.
{"formula": "BaCoIO6", "space_group": "P312", "property": "band gap", "method": {"name": "HSE06, without phonons or spin–orbit coupling, but for the values that name the coupling", "program": "dft", "known_error": "In our tests on eight compounds of Cr, Fe, Co or Ni without moments, HSE06's gap was always wider than the measured one, by 0.5 to 2.3 eV, about as much as it lay above plain r²SCAN's."}, "notes": ["If this gap lies between the filled and the empty d levels of Co, HSE06 may overstate it, since in pyrite it sets such levels over 1 eV farther apart than GW does (Zhang and Jiang, 2021, Front. Chem. 9, 747972).", "The change that spin–orbit coupling makes to the gap is from HSE06 made self-consistent with it."], "values": {"band_gap_eV": 4.14, "gap_type": "indirect", "valence_top_at": "K", "conduction_bottom_at": "Γ", "least_direct_gap_eV": 4.22, "least_direct_gap_at": "K", "band_gap_with_spin_orbit_eV": 4.1, "least_direct_gap_with_spin_orbit_eV": 4.16}, "structure": {"cell": {"a": 5.041, "c": 5.864}, "sites": [["Ba", "1a", 0, 0, 0], ["Co", "1d", "1/3", "2/3", 0.5], ["I", "1f", "2/3", "1/3", 0.5], ["O", "6l", 0.38, 0.0019, 0.6817]], "relaxed_in": "r²SCAN", "starting_structure": "a calculated one, made by putting other elements into a structure from the Materials Project or the Crystallography Open Database and relaxing it with the learned potential PET-OMat"}, "ground_state": {"method": "r²SCAN", "program": "dft", "energy_above_hull_meV_per_atom": 0, "band_gap_eV": 2.09, "band_gap_with_spin_orbit_eV": 2.06, "magnetic_order": "none"}, "run_times": {"this_property": ["HSE06 single point with band energies, 2 runs (9 atoms): 18 s (48 k-points, bands at 1 k-point) and 26 s (81 k-points, bands at 3 k-points) on 16 vCPUs (Intel Xeon).", "HSE06+SOC single point with band energies (9 atoms, 48 k-points, bands at 1 k-point): 95 s on 16 vCPUs (Intel Xeon).", "Together these used 37 vCPU-minutes."]}}